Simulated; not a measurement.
{"film": "amorphous InGaZnO₄ of low density (5.24 g/cm³)", "defect": "one H in an oxygen vacancy", "method": "Plane-wave PAW DFT in VASP 6.6.1, with the potentials In_d, Ga_d_GW, Zn, O and H, at 450 eV, in a periodic amorphous cell of about 72 metal atoms, made self-consistent at the one k-point (¼, ¼, ¼). Each run begins with a rough one in PBEsol, which in a charged cell gives a BRMIX warning, as it starts from neutral atoms. Every run is a single point at a structure that r²SCAN relaxed in our DFT code, in a cell that a learned potential had quenched. A defect's structure is a minimum from a search about one site. It needn't be the lowest there, nor its charge the stable one. The cell has one defect for about 100 O, and a uniform background cancels any charge. Its O are matched to the perfect film's by the least movement, which also names any vacant site, and a distance from the defect is from the nearest of that site and its H. r²SCAN and LAK are meta-GGAs, and HSE06 is a screened hybrid. A quadrupole coupling, as NMR sees it, is C_Q = eQV_zz/h, where V_zz is the largest principal value in size of the electric field gradient at the nucleus, with the atoms at rest and no spin. η is that tensor's asymmetry, from 0 to 1, and near 1 the sign of C_Q means little. Q is 2.85783 for ²H, −25.58 for ¹⁷O, 772 for ¹¹⁵In, 107 for ⁷¹Ga and 122 for ⁶⁷Zn, in mb (Pyykkö, Mol. Phys. 116, 1328, 2018), the last good to 8%. The cores are frozen, so their polarisation is left out. The atoms described are any H, any hydroxyl's O, the nearest metal to any H on metal and, where electrons are trapped, the nearby metal or pair of metals whose spheres gain most s electrons in r²SCAN. Beside an H, those must also match the metals that hold the electrons in our DFT code. If that leaves no O or no metal, the most changed one is added, which is that within 4 Å whose 1s level the defect moves most, up or down. In, Ga and Zn count as bonded to O within 2.65, 2.35 and 2.5 Å, and to H within 2.45, 2.2 and 2.25, and H to O within 1.3.", "film's_making": "The film is modelled by 8 cubic, periodic and stoichiometric cells of 168 atoms, with no surface and no hydrogen of their own. A learned potential cooled each from a melt, at 10 K/ps from 1,900 to 700 K, in a swollen box that it then released, which left it less dense, with wider voids. r²SCAN relaxed the cells to zero pressure, though a cube keeps a shear stress of about 1 GPa, and aged them: it put a vacancy (neutral, and +2) or a proton at each O, or a hydride beside each metal atom, relaxed, undid that and relaxed again, and kept any form that was over 0.04 eV lower with no O–O or metal–metal bond. A wider search can still find lower ones. A sputtered or ALD film isn't made so, and its structure may differ.", "known_errors": "Against PySCF's r²SCAN with all electrons in 11 small molecules, the gradients at In, Ga and Zn were on average 10 to 12% too small with the usual potentials, and 2 to 4% with semicore ones, which free the next s and p shells. With either they were about 4% too small at O, and 3% too large at H. In four cells of amorphous InGaZnO₄, semicore potentials raised In's by 10%, Ga's by 9% and Zn's by 4%. No value here is corrected for that. In five defects' cells with the usual potentials, a cutoff of 600 eV or four k-points moved an element's in r²SCAN by under 1% on average. No larger cell was tried, and no second code has repeated a film.", "lab_check": "Against seven measured couplings of Zn, Ga and O in crystalline oxides and hydroxides, r²SCAN's median miss was 20%, which misses our bar of 15%, LAK's 20% and HSE06's 18%. r²SCAN's were 20 to 26% too small at three Ga, 43% at the one Zn, and up to 17% too large at three O. With semicore potentials, which we tried afterwards, its median miss was 18%. We found none at In or H, or in a film.", "series": "Quadrupole couplings: single H atoms in oxygen vacancies in amorphous InGaZnO₄ of low density (5.24 g/cm³)", "cell": {"name": "cell 6, site 94", "atoms_with_no_defect": "In24 Ga24 Zn24 O96", "side_Å": 13.49, "film's_density_g/cm³": 5.24}, "charge": "−1", "hydrogen_is": "H on metal", "metals_about_the_vacant_site_in_the_perfect_film": "In2Ga", "atoms_within_4_Å_of_the_defect_or_described_below,_by_their_numbers_in_this_cell,_xyz_in_Å": "the vacant site: -1.32 -2.01 -3.09; H 167: 0.00 0.00 0.00; Ga 35: -0.55 1.21 0.76; In 17: 0.20 -1.95 -3.45; In 12: -1.82 -0.11 -3.25; O 145: -0.74 -1.98 -1.06; In 14: 1.30 -2.16 -0.21; O 102: 2.10 1.33 -0.46; In 6: -2.27 -1.17 0.13; O 157: -2.42 1.02 0.57; O 163: 1.35 -1.49 1.80; Ga 30: 1.65 0.54 -2.07; O 88: -0.42 1.11 2.61; In 22: -1.15 -4.05 -1.07; O 78: -0.03 1.14 -2.64; O 151: 0.93 -3.89 -3.71; O 82: -3.26 -0.31 -1.53; O 135: -0.15 2.99 0.48; O 101: 1.80 -1.29 -2.08; O 134: -3.00 -0.50 -5.19; O 130: -4.28 -3.06 -3.93; O 131: -2.02 -1.42 2.19; In 7: -0.23 -1.01 3.21; O 94: -2.99 -4.73 -1.89; Ga 31: 1.47 3.10 -0.44; Ga 45: -3.49 -4.68 -3.69; O 148: 1.42 -1.43 -5.20; O 76: -2.05 -5.09 -4.66; Zn 71: 2.79 -0.33 2.59; O 137: 0.82 -4.18 -0.56", "about_this_form": ["Its H is bonded as at charge +1, and metals nearby trap the two further electrons. Except in Ga-rich films with no In, such forms nearly always lie over their site's form at +1 in HSE06, even with the Fermi level at the conduction edge."], "nuclei": [{"nucleus": "²H of atom 167", "is": "an H on metal", "neighbours_(and_how_many_O_each_metal_has)": "Ga at 1.53 Å (3 O); nearest O at 2.36 and 2.53 Å", "C_Q_MHz": {"r²SCAN": 0.086, "LAK": 0.09, "HSE06": 0.087}, "η": {"r²SCAN": 0.09, "LAK": 0.1, "HSE06": 0.09}}, {"nucleus": "¹⁷O of atom 102", "is": "the most changed O within 4 Å", "neighbours_(and_how_many_O_each_metal_has)": "Ga at 1.84 Å (4 O), Ga at 1.89 Å (4 O), Zn at 2.01 Å (5 O)", "from_the_defect_Å": 2.53, "in_the_perfect_film": "Ga at 1.84 Å (4 O), Ga at 1.92 Å (4 O), Ga at 2.22 Å (5 O), Zn at 2.27 Å (5 O)", "moved_from_there_Å": 0.51, "in_the_perfect_film_in_r²SCAN": {"C_Q_MHz": -2.51, "η": 0.28}, "C_Q_MHz": {"r²SCAN": 4.7, "LAK": 4.42, "HSE06": 4.83}, "η": {"r²SCAN": 0.42, "LAK": 0.4, "HSE06": 0.43}}, {"nucleus": "⁷¹Ga of atom 35", "is": "the nearest metal to an H on metal", "neighbours": "O at 1.84, 1.86 and 1.89 Å; H at 1.53 Å; nearest metal Zn at 2.85 Å", "from_the_defect_Å": 1.53, "in_the_perfect_film": "O at 1.87, 1.88, 1.90, 1.97 and 2.22 Å; nearest metal Ga at 2.90 Å", "moved_from_there_Å": 0.25, "in_the_perfect_film_in_r²SCAN": {"C_Q_MHz": -21.2, "η": 0.3}, "C_Q_MHz": {"r²SCAN": -27.0, "LAK": -26.9, "HSE06": -27.5}, "η": {"r²SCAN": 0.09, "LAK": 0.09, "HSE06": 0.1}}, {"nucleus": "¹¹⁵In of atom 17", "is": "a metal with a share of the trapped electrons", "neighbours": "O at 2.09, 2.19, 2.21 and 2.57 Å; nearest metal In at 2.74 Å", "from_the_defect_Å": 1.56, "in_the_perfect_film": "O at 2.03, 2.04, 2.08, 2.18 and 2.47 Å; nearest metal Ga at 2.85 Å", "moved_from_there_Å": 0.5, "s_electrons_gained_in_r²SCAN": 0.12, "in_the_perfect_film_in_r²SCAN": {"C_Q_MHz": 226, "η": 0.64}, "C_Q_MHz": {"r²SCAN": -348, "LAK": -357, "HSE06": -374}, "η": {"r²SCAN": 0.09, "LAK": 0.09, "HSE06": 0.09}}, {"nucleus": "¹¹⁵In of atom 12", "is": "a metal with a share of the trapped electrons", "neighbours": "O at 2.10, 2.25, 2.26 and 2.30 Å; nearest metal In at 2.74 Å", "from_the_defect_Å": 1.98, "in_the_perfect_film": "O at 2.03, 2.03, 2.17, 2.25 and 2.28 Å; nearest metal Zn at 3.08 Å", "moved_from_there_Å": 0.35, "s_electrons_gained_in_r²SCAN": 0.11, "in_the_perfect_film_in_r²SCAN": {"C_Q_MHz": -387, "η": 0.36}, "C_Q_MHz": {"r²SCAN": -376, "LAK": -383, "HSE06": -401}, "η": {"r²SCAN": 0.34, "LAK": 0.32, "HSE06": 0.33}}], "other_atoms_within_4_Å": {"columns": "the atom (and its neighbours), its distance from the defect in Å, C_Q in MHz in the perfect film in r²SCAN, the same here in r²SCAN, LAK and HSE06, and η here in r²SCAN", "rows": ["O 145 (In4, was In2Ga) 2.11 4.22 2.72 2.58 2.94 0.51", "In 14 (5 O) 2.53 269 -151 -148 -160 0.57", "In 6 (5 O) 2.56 -231 340 335 357 0.48", "O 157 (InGaZn2) 2.69 -1.58 -1.49 -1.59 -1.52 0.28", "O 163 (In2Zn2) 2.70 -1.79 -2.34 -2.15 -2.48 0.55", "Ga 30 (4 O) 2.70 15.5 8.9 8.9 9.3 0.22", "O 88 (InGa2Zn) 2.87 2.71 2.76 2.58 2.88 0.93", "In 22 (5 O, was 6 O) 2.87 145 405 397 428 0.61", "O 78 (In2Ga, was In3Ga) 2.87 3.75 4.43 4.08 4.69 0.30", "O 151 (In3, was In4) 3.00 3.09 5.57 5.15 5.86 0.23", "O 82 (In2Zn2) 3.01 3.32 3.73 3.53 3.89 0.56", "O 135 (Ga3) 3.04 5.43 5.69 5.31 5.89 0.30", "O 101 (In2Ga) 3.04 3.31 3.64 3.41 3.78 0.28", "O 134 (In2GaZn) 3.09 2.45 1.86 1.75 2.00 0.52", "O 130 (InGa2) 3.25 5.11 5.31 4.94 5.54 0.19", "O 131 (In2Ga, was In2GaZn) 3.30 -1.97 2.82 2.58 3.02 0.85", "In 7 (5 O, was 6 O) 3.37 297 282 278 298 0.69", "O 94 (In3Ga) 3.41 2.26 -3.24 -3.04 -3.39 0.81", "Ga 31 (4 O) 3.46 26.9 16.1 16.1 16.7 0.61", "Ga 45 (4 O) 3.50 13.7 -16.3 -16.2 -17.0 0.28", "O 148 (In3Zn) 3.51 -2.66 1.93 1.78 2.10 0.74", "O 76 (InGa2) 3.53 5.06 4.81 4.41 5.02 0.97", "Zn 71 (5 O) 3.82 -10.6 8.6 8.9 8.9 0.22", "O 137 (In3) 3.95 4.72 3.62 3.27 3.79 0.26"]}, "run_times": ["r²SCAN ground state, with core levels and field gradients, in VASP, 2 runs (168 atoms): 713 to 827 s each on 16 vCPUs (AMD EPYC, Intel Xeon).", "LAK ground state, with core levels and field gradients, in VASP (168 atoms): 574 s on 16 vCPUs (Intel Xeon).", "HSE06 ground state, with core levels and field gradients, in VASP (168 atoms): 2,482 s on 16 vCPUs (AMD EPYC)."]}